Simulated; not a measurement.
{"formula": "Ba4SrZn5", "space_group": "P4/mmm", "property": "orbital make-up of the electronic states", "method": {"name": "r²SCAN, with Löwdin's projections of the states", "program": "our DFT code", "known_error": "In our tests on 61 crystals, our DFT code and VASP agreed within 0.05 eV on a centre and 1 point on a share nine times in ten, but another choice of orbitals often changes a share by 10 to 60% of itself, and typically moves a centre by 0.1 eV, or by 0.3 for an early metal's d and 0.7 for a metal's p."}, "notes": ["Our DFT code projects the states on free atoms' orbitals, made orthogonal by Löwdin's method, and our own script averages over energy, so counts and shares are approximate.", "A shell's centre is the mean energy of the middle 80% of its filled states, over all its element's atoms, and its marks are the means around their 10% and 90% points. Its count includes its share of the bonds, so a formally empty shell has one too.", "In our tests against measurement (in arXiv:1505.05245 and arXiv:2007.11150), r²SCAN put the d states of Zn and Cd 1.6 to 3.2 eV too high.", "Energies are from the Fermi level, and states are counted down to −17 eV. A shell may have gaps between its marks, so its centre is a mean and needn't be a level. Weight in a distant band can pull a mark far out, and the centre too.", "Densities of states are of both spins, and are converged to about 5%, except beside narrow peaks and in dips. Those at the Fermi level are averaged over about 0.1 eV, so beside a steep edge they take in its tail.", "The rest of the states lies in shells that aren't named, such as most elements' outer s, or in no orbital, as between the atoms. Most metals' empty p shells aren't projected on, so their neighbours' counts and shares take in part of that weight.", "The empty d shells of Ba and Sr are projected on for the shares, and not for the counts.", "The d shells of Ba and Sr are wide enough to take in part of the neighbours' states, so their weight at the Fermi level can be too high.", "These states are calculated without spin–orbit coupling, which would split Ba 5p."], "structure": {"cell": {"a": 4.041, "c": 20.205}, "sites": [["Ba", "2g", 0, 0, 0.195], ["Ba", "2g", 0, 0, 0.3983], ["Sr", "1a", 0, 0, 0], ["Zn", "1d", 0.5, 0.5, 0.5], ["Zn", "2h", 0.5, 0.5, 0.0898], ["Zn", "2h", 0.5, 0.5, 0.2973]], "relaxed_in": "r²SCAN", "starting_structure": "a calculated one from the Alexandria database"}, "values": {"filled_shells": {"Ba 5p": {"electrons_per_atom": 6.0, "centre_eV": -14.08, "lower_mark_eV": -14.4, "upper_mark_eV": -13.8}, "Zn 3d": {"electrons_per_atom": 10.0, "centre_eV": -7.2, "lower_mark_eV": -7.3, "upper_mark_eV": -7.1}}, "states_at_the_fermi_level_per_eV_per_atom": 0.7, "mean_states_per_eV_per_atom_in_ranges_from_the_fermi_level": {"−1.5 to 0 eV": 0.65, "−0.3 to 0 eV": 0.88, "0 to 0.3 eV": 0.66, "0 to 1.5 eV": 0.71}, "shares_at_the_fermi_level_percent": {"Ba 5d": 51, "Sr 4d": 12, "the rest": 37}, "states_at_the_fermi_level_per_eV_per_atom_of_its_element": {"Ba 5d": 0.89, "Sr 4d": 0.82, "Zn 3d": 0.005}}, "ground_state": {"method": "r²SCAN", "program": "our DFT code", "energy_above_hull_meV_per_atom": 37, "magnetic_order": "none"}, "notes_on_the_results": {"notes": ["Within 1.5 eV of the Fermi level the density of states, per eV and atom and averaged over about 0.1 eV, is highest (1.09) at −0.35 eV. It stays above half of that from −0.93 to +1.23 eV. Within 1.5 eV of the Fermi level it is lowest (0.12) at the lower end of that range."]}, "run_times": {"this_property": ["Our DFT code, r²SCAN single point with density of states, 2 runs (10 atoms, 243 k-points, 1,024-point k-mesh for the density of states): 23 to 24 s each on 16 vCPUs (AMD EPYC).", "Of these, the runs added for the analysis of the shells (methods run: r²SCAN) used 6.4 vCPU-minutes.", "Of these, the runs added for the analysis of the Fermi level (methods run: r²SCAN) used 6.1 vCPU-minutes.", "A calculation may also rest on runs that weren't added for it."]}}